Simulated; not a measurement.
{"formula": "TlAs2O6", "space_group": "P-31m", "property": "electric field gradients and quadrupole couplings", "method": {"name": "r²SCAN", "program": "dft", "known_error": "In our tests on 74 crystals, 83 quadrupole couplings of various elements lay typically 10% from the measured ones, and within 25% four times in five, though small ones can be far off."}, "notes": ["The gradients are for atoms at rest. Vzz is the tensor's principal value of largest size. A coupling is the size of eQVzz/h, for the isotope's tabulated quadrupole moment Q (Stone, IAEA, INDC(NDS)-0833, 2021). A site's number counts its element's sites in the structure's order.", "Spin–orbit coupling is left out, which can move the gradients at and beside Tl. In our tests it moved some heavy elements' by next to nothing, and Bi's in Bi₂Se₃ by over half.", "We haven't compared a gradient at Tl1 and Tl2 with measurement, so the known error doesn't cover it.", "The remaining notes are on the crystal's structure and ground state.", "The gap in r²SCAN is typically 20 to 30% too narrow, by our tests."], "caution": "Some of these results are doubtful; see the notes after them.", "structure": {"cell": {"a": 4.868, "c": 11.154}, "sites": [["Tl", "1a", 0, 0, 0], ["Tl", "1b", 0, 0, 0.5], ["As", "4h", "1/3", "2/3", 0.2201], ["O", "6k", 0.3749, 0, 0.1227], ["O", "6k", 0.3809, 0, 0.6935]], "relaxed_in": "r²SCAN", "starting_structure": "a calculated one from the Open Quantum Materials Database"}, "values": {"sites": {"Tl1": {"Vzz_1e21_V_per_m2": -8.26, "asymmetry": 0.0}, "Tl2": {"Vzz_1e21_V_per_m2": -12.9, "asymmetry": 0.0}, "As": {"Vzz_1e21_V_per_m2": 2.97, "asymmetry": 0.0, "Vzz_axis": "along c", "isotope": "75As", "quadrupole_coupling_size_MHz": 22.3, "highest_NQR_line_MHz": 11.2}, "O1": {"Vzz_1e21_V_per_m2": -13.1, "asymmetry": 0.27, "isotope": "17O", "quadrupole_coupling_size_MHz": 8.11, "highest_NQR_line_MHz": 2.4}, "O2": {"Vzz_1e21_V_per_m2": -12.6, "asymmetry": 0.82, "isotope": "17O", "quadrupole_coupling_size_MHz": 7.8, "highest_NQR_line_MHz": 2.12}}}, "ground_state": {"method": "r²SCAN", "program": "dft", "energy_above_hull_meV_per_atom": 0, "magnetic_order": "none"}, "notes_on_the_results": {"notes": ["By Löwdin's projections, As's p orbital along the axis of Vzz holds 0.65 electrons, and the two across it 0.66 each on average. These counts move charge from anions to cations, so they compare only between sites with like neighbours, and to about 0.03 electron. In our tests an imbalance of under 0.2 electron followed the gradient poorly.", "Where the asymmetry is near 1, Vzz's sign and axis say little."]}, "run_times": {"this_property": ["r²SCAN single point with electric field gradients (18 atoms, 256 k-points): 15 s on 4 vCPUs (AMD EPYC).", "r²SCAN single point (18 atoms, 256 k-points): 20 s on 4 vCPUs (AMD EPYC).", "Together these used 2.3 vCPU-minutes."]}}